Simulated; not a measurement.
{"formula": "NbNi4Pt", "space_group": "F-43m", "property": "magnetic ground state among collinear orders", "method": {"name": "r²SCAN", "program": "dft", "known_error": "On metals of V to Ni other than oxides and halides in our tests, it told rightly whether a magnet has a net moment or is an antiferromagnet in 82 of 96, made strong magnets' net moments 14% too large on average, and gave moments to 13 of 22 that have no magnetic order. Its competing phases and elements may have used any of our builds. Put on one zero, their energies agreed within 0.13 meV per atom in nine of ten, but about one magnetic run in fifty ended in another state."}, "notes": ["The moments are spins alone, and a site's is that within a sphere whose radius is about 0.4 of its atom's shortest bond.", "The values with spin–orbit coupling rest on a further run, with no atom moved and the spins started along c. All the others leave it out.", "Moments that are too large can reverse the polarisation's sign, as they do in iron.", "In our tests r²SCAN made most magnetic metals' net moments too large, a few by over half. A weak moment can be several times too large, and even a large one may not be real."], "caution": "Some of these results are doubtful; see the notes after them.", "structure": {"cell": {"a": 6.633}, "sites": [["Nb", "4a", 0, 0, 0], ["Ni", "16e", 0.6248, 0.6248, 0.6248], ["Pt", "4c", 0.25, 0.25, 0.25]], "relaxed_in": "r²SCAN", "starting_structure": "a calculated one from the Alexandria database"}, "values": {"magnetic_order": "ferromagnetic", "kind_of_order_is_decided_in_this_method": true, "net_moment_μB_per_formula_unit": 0.97, "magnetisation_T": 0.16, "site_moments_μB": {"Nb": -0.08, "Ni": 0.3}, "spin_polarisation_at_fermi_level_percent": -19, "with_spin_orbit": {"sizes_of_spin_moments_μB": {"Ni": 0.31}, "net_spin_moment_μB_per_formula_unit": 1.02}, "without_it_on_the_same_k_points": {"sizes_of_spin_moments_μB": {"Ni": 0.31}, "net_spin_moment_μB_per_formula_unit": 1.03}, "list_of_orders": [{"order": "parallel spins", "energy_meV_per_magnetic_atom": 0}, {"order": "spins opposed in half of the Ni–Ni pairs at 4.06 Å (0.2 μB on only 3/4 of the Ni)", "energy_meV_per_magnetic_atom": 4.6}, {"order": "no moments", "energy_meV_per_magnetic_atom": 7.3}]}, "ground_state": {"method": "r²SCAN", "program": "dft", "energy_above_hull_meV_per_atom": 0}, "notes_on_the_results": {"notes": ["By their coarse meshes of k-points, the list's energies can be several meV off.", "The polarisation is averaged over about 0.1 eV, and is negative since it favours the minority spin.", "DFT often gives a metal weak moments that the real one lacks, so this one's may not be real.", "This is the lowest state found from eight collinear starts. The list's distances and energies, per Ni, are from rougher runs with fewer k-points, on the structure relaxed from parallel spins. With the two compared states relaxed and with the full k-points, the best other state lies 4.6 meV per Ni higher."]}}